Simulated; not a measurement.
{"series": "Loss of Cl from AlClₙF₃₋ₙ as a radical, in the gas", "what_changes": "the number of Cl ligands, n", "about": "These values are gathered from the members' own records, and the series may have further members that aren't given here. A pair of members is compared in the methods that have both. The methods disagree on it if two put it in opposite orders, each by more than any stated margin, and it's otherwise too close to tell if one is within that margin. Signs are counted likewise. A percentage is null where the mean size is within the margin. Agreement between methods doesn't show that they're right.", "quantities": [{"quantity": "the reaction's enthalpy at 298 K, in kJ/mol", "methods_and_checks": ["Single points, in Gaussian bases, on PBE0-D3(BJ) structures, with shared vibrational and spin–orbit terms. CCSD(T) is in a triple-zeta basis, with MP2's correction to quadruple zeta. A member may never have been made. The check that follows covers only the members that are marked as within it. On 36 measured main-group bond enthalpies (nearly all to H, halogens or alkyls, and none of them to Ga or In), ωB97M-V is off by a mean of 10 kJ/mol (3.1%), and passes the marks that were set beforehand."], "members": [{"member": "AlF2Cl", "ωB97M-V": 491.7, "PBE0-D3(BJ)": 471.9, "r²SCAN-D4": 477.6, "ωB97M(2)": 477.9, "CCSD(T)": 482.6}, {"member": "AlFCl2", "ωB97M-V": 490.0, "PBE0-D3(BJ)": 470.5, "r²SCAN-D4": 475.8, "ωB97M(2)": 479.2, "CCSD(T)": 481.4}, {"member": "AlCl3", "ωB97M-V": 487.8, "PBE0-D3(BJ)": 468.3, "r²SCAN-D4": 473.1, "ωB97M(2)": 479.1, "CCSD(T)": 479.2}], "agreement": {"margin": 4.0, "all methods": {"on_each_member's_sign": {"agree": 3, "disagree": 0}, "on_each_pair's_order": {"agree": 0, "disagree": 0, "too_close_to_tell": 3}}, "PBE0-D3(BJ) against ωB97M-V": {"on_each_member's_sign": {"agree": 3, "disagree": 0}, "on_each_pair's_order": {"agree": 0, "disagree": 0, "too_close_to_tell": 3}, "mean_difference": -19.6, "mean_absolute_difference_as_percent_of_the_mean_size": 4.0, "mean_absolute_difference_in_changes_between_members_as_percent_of_their_mean_size": null}, "r²SCAN-D4 against ωB97M-V": {"on_each_member's_sign": {"agree": 3, "disagree": 0}, "on_each_pair's_order": {"agree": 0, "disagree": 0, "too_close_to_tell": 3}, "mean_difference": -14.3, "mean_absolute_difference_as_percent_of_the_mean_size": 2.9, "mean_absolute_difference_in_changes_between_members_as_percent_of_their_mean_size": null}, "ωB97M(2) against ωB97M-V": {"on_each_member's_sign": {"agree": 3, "disagree": 0}, "on_each_pair's_order": {"agree": 0, "disagree": 0, "too_close_to_tell": 3}, "mean_difference": -11.1, "mean_absolute_difference_as_percent_of_the_mean_size": 2.3, "mean_absolute_difference_in_changes_between_members_as_percent_of_their_mean_size": null}, "CCSD(T) against ωB97M-V": {"on_each_member's_sign": {"agree": 3, "disagree": 0}, "on_each_pair's_order": {"agree": 0, "disagree": 0, "too_close_to_tell": 3}, "mean_difference": -8.77, "mean_absolute_difference_as_percent_of_the_mean_size": 1.8, "mean_absolute_difference_in_changes_between_members_as_percent_of_their_mean_size": null}}}, {"quantity": "the length of the bond that breaks, in Å", "methods_and_checks": ["Relaxed in PBE0-D3(BJ), in the DFT code. On 33 measured gas-phase bond lengths, PBE0-D3(BJ) is off by a mean of 0.009 Å (0.5%), and passes the marks that were set beforehand."], "members": [{"member": "AlF2Cl", "PBE0-D3(BJ)": 2.06}, {"member": "AlFCl2", "PBE0-D3(BJ)": 2.064}, {"member": "AlCl3", "PBE0-D3(BJ)": 2.068}]}]}